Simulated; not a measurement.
{"material": "amorphous SrTiO₃", "defect": "In in place of Sr", "method": "These results are calculated by density functional theory, in the hybrid HSE06 unless a key names another functional. The film is modelled by 6 periodic cells, with no surface, which were chosen from 8 for a low energy and a wide gap. First the learned potential PET-MAD-S 1.6 quenched them from the melt at about 60 K/ps, with springs to keep hot anions from pairing. r²SCAN then aged each by keeping whichever of over 100 local disturbances lowered it, and r²SCAN+rVV10 relaxed it to zero stress. Plain r²SCAN then relaxed its atoms once more. Each site is a random Sr atom of a cell. The film only relaxes about the defect, and isn't melted or annealed with it, so an impurity that was there during growth may be bonded otherwise. Our plane-wave PAW DFT code relaxed each charge at fixed volume and spin, first in r²SCAN (500 eV) from distorted starts and from the neighbouring charges' structures, and then in HSE06 (450 eV) from the best of those, at Γ. Spin–orbit coupling and zero-point motion are left out. Charged cells have Kumagai and Oba's correction, and vertical levels that of Gake et al., both in our own code, with the film's dielectric constants from perturbation theory in r²SCAN, at Γ in one to three of its cells.", "known_error": "In our tests, mostly on vacancies, H and main-group guests in oxides and nitrides, a site's thermodynamic level in HSE06 moved by 0.05 eV in VASP at the same structures (root mean square), by 0.2 in a cell four times as large, and by 0.2 with 60% more starts, which moved a mean of six sites by 0.1. Most hardly moved, and a few by 1 eV or more. Those starts moved HSE06's vertical levels by 0.4 eV, and formation energies in both HSE06 and r²SCAN by 0.2, apart from two sites in Si₃N₄. Where we compared them, HSE06's gaps of such cells lay from about 1.5 eV under measured ones (SiO₂ and AlN) to about 1 over (Nb₂O₅), so whether a level near an edge is in a real film's gap isn't settled.", "check_against_measurements": "In HSE06, eleven vertical levels in amorphous oxides were 0.9 eV from measured absorption, photoemission and detrapping energies (root mean square), which misses our bar of 0.6, though an absorption also has the attraction that these leave out. The error in a change was 1.2 eV, against 2.1 for predicting none. HSE06's thermodynamic levels in two silicate glasses failed against redox potentials in melts: under 80% of pairs were in order, and changes were worse than predicting none. A melt compensates each charge and these cells don't, and the errors follow the defect's charge, by about 1 eV for each unit.", "definitions": "A level is the Fermi level at which two relaxed charges are equal in energy, whatever barrier lies between them. A vertical level keeps the atoms of its first charge, and has no attraction between electron and hole. Each method's edges are its own highest filled and lowest empty levels of the same cell with nothing added. They can be tail states, and they and the film's own traps can lie on the miscoordinated atoms that a fast quench leaves. U is the level at which a charge gains an electron less that at which it loses one. It is given only at sites where every carrier is on or beside the defect, and the spin on the In changes in both steps with no bond between anions made or broken, so its mean needn't be the difference of the mean levels. A carrier counts as spread if under about half of it lies in a sphere of 15 atoms' volume. So small a cell can't hold a shallow, hydrogen-like state. A state with no unpaired electron is spin-restricted. Each method has its own state of each charge, which is the lowest that it found, except that one with a spread carrier has to be 0.7 eV lower to count, and one with a carrier trapped elsewhere 0.5 eV. Charges that weren't tried can be lower, as the film itself can trap further carriers. A bond is any contact within 0.45 Å of the covalent radii's sum that no third atom bridges at over 80°. Formation energies have the Fermi level at the method's own valence edge, and exchange atoms with tetragonal In and fcc Sr. They leave out what the glass itself gained, where undoing the defect shows a gain. If the In held all the change, its formal valence would be the charge plus 2. An atom's spin or share is that in its Voronoi cell.", "charges_tried": ["+1", "0", "−1"], "site": "5 of 6", "place_angstrom": [7.78, 10.48, 0.9], "bonds_of_the_Sr_that_was_there_in_r2scan": "O at 2.41, O at 2.47, O at 2.50, O at 2.52, O at 2.55, O at 2.56, O at 3.00 Å", "the_host_cells_atoms_by_number_of_bonds_in_r2scan": {"O": {"3": 14, "4": 40, "5": 9}, "Sr": {"4": 1, "6": 6, "7": 7, "8": 6, "9": 1}, "Ti": {"4": 6, "5": 13, "6": 2}}, "structure_before_relaxing_made_from_the_r2scan_host": {"lattice_angstrom": [[11.443, -0.013, 0.258], [-0.013, 11.755, 0.072], [0.257, 0.072, 11.609]], "positions_angstrom": {"O1": [4.34, 10.7, 6.06], "O2": [10.45, 4.38, 7.24], "O3": [7.35, 6.31, 5.52], "O4": [7.65, 3.07, 11.07], "O5": [8.43, 11.63, 3.08], "O6": [7.94, 4.73, 8.48], "O7": [0.7, 8.06, 2.17], "O8": [5.87, 0.9, 9.44], "O9": [1.6, 5.86, 6.23], "O10": [5.64, 9.7, 1.68], "O11": [1.73, 10.76, 7.33], "O12": [8.86, 8.79, 3.14], "O13": [4.1, 3.38, 1.82], "O14": [6.1, 6.74, 1.42], "O15": [4.25, 10.27, 8.9], "O16": [2.01, 8.02, 4.52], "O17": [1.62, 9.99, 0.01], "O18": [11.07, 3.3, 2.22], "O19": [4.12, 8.38, 11.64], "O20": [3.61, 1.68, 7.8], "O21": [8.29, 1.1, 8.62], "O22": [6.29, 0.63, 0.4], "O23": [1.92, 2.21, 3.44], "O24": [10.92, 5.05, 10.88], "O25": [8.32, 4.06, 1.99], "O26": [9.1, 7.48, 9.55], "O27": [6.93, 8.7, 7.88], "O28": [6.78, 1.25, 5.83], "O29": [1.42, 7.29, 11.26], "O30": [10.83, 2.08, 9.35], "O31": [1.5, 4.2, 8.92], "O32": [3.28, 1.31, 10.6], "O33": [2.77, 9.96, 2.52], "O34": [6.41, 3.87, 4.33], "O35": [11.38, 11.18, 10.35], "O36": [10.83, 11.77, 7.63], "O37": [3.12, 6.99, 1.96], "O38": [9.72, 2.62, 4.62], "O39": [10.05, 9.52, 0.48], "O40": [3.29, 8.16, 7.22], "O41": [9.75, 6.94, 1.4], "O42": [9.05, 0.6, 10.99], "O43": [6.82, 9.38, 10.59], "O44": [9.16, 10.25, 9.05], "O45": [3.76, 3.14, 5.32], "O46": [4.75, 3.79, 9.49], "O47": [4.45, 5.95, 5.08], "O48": [1.23, 6.91, 8.7], "O49": [-0.01, 8.61, 6.85], "O50": [5.95, 3.65, 6.85], "O51": [1.03, 10.86, 4.77], "O52": [1.07, 2.55, 6.78], "O53": [9.89, 10.51, 5.44], "O54": [0.07, 0.87, 0.72], "O55": [2.14, 4.75, 11.5], "O56": [11.34, 10.33, 2.57], "O57": [6.95, 10.01, 5.02], "O58": [4.85, 1.55, 3.76], "O59": [4.7, 8.03, 3.62], "O60": [6.16, 5.99, 10.2], "O61": [2.41, 4.99, 3.53], "O62": [5.42, 6.05, 7.55], "O63": [10.15, 5.37, 3.9], "Sr64": [5.04, 10.84, 3.7], "Sr65": [5.62, 8.16, 5.9], "Sr66": [10.92, 0.76, 3.5], "Sr67": [7.92, 6.43, 3.09], "Sr68": [4.25, 5.22, 0.27], "Sr69": [1.53, 0.77, 8.87], "Sr70": [3.31, 4.34, 7.3], "Sr71": [9.17, 6.46, 7.28], "Sr72": [0.46, 4.13, 4.95], "Sr73": [6.42, 2.5, 1.97], "Sr74": [8.48, 2.77, 6.85], "Sr75": [2.6, 0.95, 5.59], "Sr76": [4.97, 7.93, 9.34], "Sr77": [6.53, 11.28, 7.51], "Sr78": [8.44, 5.74, 11.17], "Sr79": [11.22, 8.72, 9.87], "Sr80": [4.69, 10.92, 11.26], "Sr81": [1.95, 2.4, 0.84], "Sr82": [0.48, 5.67, 1.74], "Sr83": [10.16, 2.73, 11.69], "Ti84": [7.4, 1.41, 10.54], "Ti85": [1.54, 7.42, 6.98], "Ti86": [4.41, 1.97, 9.35], "Ti87": [3.33, 3.31, 3.5], "Ti88": [9.64, 3.79, 3.23], "Ti89": [9.81, 0.26, 9.21], "Ti90": [7.98, 8.91, 9.33], "Ti91": [11.54, 3.4, 8.27], "Ti92": [1.34, 9.54, 3.39], "Ti93": [11.37, 10.42, 6.56], "Ti94": [3.36, 10.01, 7.39], "Ti95": [6.2, 4.89, 8.77], "Ti96": [5.63, 2.43, 5.22], "Ti97": [8.51, 10.29, 4.24], "Ti98": [2.12, 8.31, 0.69], "Ti99": [4.94, 8.05, 1.75], "Ti100": [3.2, 6.8, 3.87], "Ti101": [0.03, 10.91, 0.3], "Ti102": [1.11, 5.52, 10.19], "Ti103": [10.31, 8.51, 1.99], "Ti104": [5.98, 5.17, 5.72], "In105": [7.78, 10.48, 0.9]}}, "gap_in_hse06_ev": 4.97, "gap_in_r2scan_ev": 3.64, "levels": [{"charges": "+1/0", "above_valence_edge_in_hse06_ev": 4.4, "below_conduction_edge_in_hse06_ev": 0.56, "above_valence_edge_in_r2scan_ev": 3.64}, {"charges": "0/−1", "above_valence_edge_in_hse06_ev": 3.7, "below_conduction_edge_in_hse06_ev": 1.27, "above_valence_edge_in_r2scan_ev": 3.05}, {"charges": "+1/−1", "above_valence_edge_in_hse06_ev": 4.05, "below_conduction_edge_in_hse06_ev": 0.92, "above_valence_edge_in_r2scan_ev": 3.34}], "vertical_levels": [{"from_charge": "0", "to_charge": "+1", "above_valence_edge_in_hse06_ev": 2.63, "below_conduction_edge_in_hse06_ev": 2.34}, {"from_charge": "0", "to_charge": "−1", "above_valence_edge_in_hse06_ev": 4.93, "below_conduction_edge_in_hse06_ev": 0.04}, {"from_charge": "−1", "to_charge": "0", "above_valence_edge_in_hse06_ev": 1.87, "below_conduction_edge_in_hse06_ev": 3.1}], "u_by_charge_in_hse06_ev": {"0": -0.71}, "states_in_hse06": [{"charge": "+1", "unpaired_electrons": 0, "lowest_of_the_charges_tried_at_fermi_levels": "below 4.05 eV", "formation_energy_in_r2scan_ev": 1.25, "correction_included_in_hse06_ev": 0.08, "bonds_of_the_added_In": "O at 2.13, O at 2.15, O at 2.17, O at 2.20, O at 2.21, O at 2.36 Å", "unpaired_electrons_tried_in_either_method": [0], "starts": {"HSE06": 1, "r²SCAN": 7}, "largest_force_ev_per_angstrom": 0.032, "relaxed_positions_of_atoms_that_moved_over_0.15_angstrom": {"O1": [4.52, 10.68, 6.15], "O5": [8.16, 11.22, 2.93], "O10": [5.83, 9.76, 1.78], "O11": [1.79, 10.83, 7.17], "O12": [9.08, 8.5, 3.52], "O15": [3.92, 10.28, 9.04], "O17": [1.25, 9.82, -0.04], "O19": [4.14, 8.54, 11.72], "O21": [8.37, 1.21, 8.68], "O27": [6.58, 8.8, 8.18], "O29": [1.6, 7.19, 11.29], "O30": [10.97, 1.93, 9.38], "O33": [2.65, 9.81, 2.29], "O35": [11.18, 10.99, 10.33], "O39": [9.62, 9.67, 0.71], "O43": [7.06, 9.65, 10.87], "O44": [8.89, 10.35, 8.81], "O53": [10.02, 10.72, 5.33], "O57": [7.21, 9.91, 5.27], "Sr64": [5.55, 11.03, 3.84], "Sr66": [11.08, 0.78, 3.54], "Sr68": [4.13, 5.32, 0.35], "Sr69": [1.61, 0.46, 9.07], "Sr73": [6.35, 2.6, 1.84], "Sr76": [4.66, 7.86, 9.36], "Sr77": [6.71, 11.32, 7.49], "Sr79": [11.18, 8.54, 10.12], "Ti90": [7.87, 8.99, 9.41], "Ti91": [11.59, 3.24, 8.23], "Ti97": [8.65, 10.14, 4.29], "Ti101": [-0.23, 10.87, 0.35], "In105": [7.65, 10.65, 0.9]}}, {"charge": "0", "unpaired_electrons": 1, "carriers": "on or beside the defect", "formation_energy_in_r2scan_ev": 4.89, "bonds_of_the_added_In": "O at 2.18, O at 2.19, O at 2.34, O at 2.37 Å", "atoms_with_most_spin": [{"atom": "In105", "spin": 0.48}], "other_minima": [{"uncorrected_energy_over_this_in_hse06_ev": -0.39, "unpaired_electrons": 1, "carriers": "some trapped elsewhere in the film"}], "unpaired_electrons_tried_in_either_method": [1], "starts": {"HSE06": 3, "r²SCAN": 12}, "largest_force_ev_per_angstrom": 0.015, "relaxed_positions_of_atoms_that_moved_over_0.15_angstrom": {"O5": [8.09, 11.35, 3.09], "O11": [1.81, 10.85, 7.22], "O12": [9.05, 8.61, 3.41], "O27": [6.84, 8.71, 8.05], "O33": [2.68, 9.76, 2.35], "O43": [6.83, 9.5, 10.71], "O53": [10.03, 10.7, 5.35], "O57": [7.18, 9.88, 5.28], "Sr64": [5.57, 11.07, 3.87], "Ti97": [8.62, 10.17, 4.32], "In105": [7.52, 10.5, 0.95]}}, {"charge": "−1", "unpaired_electrons": 0, "carriers": "on or beside the defect", "lowest_of_the_charges_tried_at_fermi_levels": "above 4.05 eV", "formation_energy_in_r2scan_ev": 7.93, "correction_included_in_hse06_ev": 0.14, "bonds_of_the_added_In": "O at 2.33, O at 2.34, O at 2.42 Å", "other_minima": [{"uncorrected_energy_over_this_in_hse06_ev": 0.51, "unpaired_electrons": 2, "carriers": "some trapped elsewhere in the film"}], "unpaired_electrons_tried_in_either_method": [0, 2], "starts": {"HSE06": 3, "r²SCAN": 18}, "largest_force_ev_per_angstrom": 0.033, "relaxed_positions_of_atoms_that_moved_over_0.15_angstrom": {"O1": [4.63, 10.49, 6.09], "O4": [7.67, 2.9, 11.21], "O5": [8.69, 11.6, 3.57], "O7": [0.84, 8.22, 2.09], "O8": [5.91, 0.91, 9.6], "O10": [5.33, 9.68, 1.56], "O11": [1.88, 10.84, 7.05], "O12": [9.69, 8.75, 3.64], "O17": [1.94, 10.02, 0.15], "O18": [10.9, 3.39, 2.19], "O19": [4.14, 8.1, 11.55], "O20": [3.78, 1.64, 7.75], "O21": [8.35, 1.0, 8.72], "O22": [6.46, 0.4, 0.54], "O23": [1.87, 2.34, 3.34], "O25": [8.17, 4.23, 2.03], "O28": [6.74, 1.2, 6.0], "O33": [2.72, 10.65, 3.33], "O34": [6.36, 3.7, 4.37], "O35": [11.67, 11.18, 10.27], "O38": [9.63, 2.76, 4.6], "O39": [10.43, 9.62, 0.39], "O41": [9.77, 7.16, 1.43], "O42": [9.23, 0.57, 11.04], "O44": [9.32, 10.21, 9.15], "O45": [3.7, 3.05, 5.21], "O49": [0.08, 8.61, 7.01], "O51": [0.47, 10.87, 4.8], "O53": [9.45, 10.21, 6.14], "O54": [0.16, 0.96, 0.6], "O56": [11.56, 10.52, 2.47], "O57": [7.1, 9.33, 4.5], "O58": [4.99, 1.33, 3.83], "O61": [2.26, 5.1, 3.52], "Sr64": [5.25, 10.72, 3.71], "Sr66": [10.85, 0.93, 3.32], "Sr67": [8.05, 6.9, 3.24], "Sr69": [1.62, 0.8, 8.64], "Sr75": [2.56, 0.77, 5.19], "Sr77": [6.51, 11.29, 7.71], "Sr78": [8.39, 5.88, 11.4], "Ti84": [7.51, 1.25, 10.68], "Ti87": [3.21, 3.5, 3.5], "Ti88": [9.5, 3.93, 3.22], "Ti92": [1.29, 9.75, 3.49], "Ti93": [11.16, 10.39, 6.68], "Ti96": [5.57, 2.28, 5.26], "Ti97": [8.7, 10.1, 4.45], "Ti101": [0.28, 10.99, 0.21], "Ti103": [10.47, 8.7, 1.96], "In105": [7.55, 10.14, 0.98]}}]}